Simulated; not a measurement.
{"property": "capture of carriers at a defect's level", "host": "α-quartz SiO₂", "formula": "SiO2", "space_group": "P3_221", "defect": "S on a site of O", "symbol": "S_O", "level": "(+2/+1)", "series": ["Capture at the levels of S_O in α-quartz SiO₂", "Capture at the (+2/+1) level of S_O in α-quartz SiO₂, alone and with a neighbouring defect", "Capture at the (+2/+1) level of defects on a site of O in α-quartz SiO₂", "Capture at the (+2/+1) level of S on an anion's site, in several hosts"], "method": "Every value is calculated by DFT, and not measured, in our plane-wave PAW DFT code. Each is under its method's name: the screened hybrid HSE06; DD-r²SCAN, which is r²SCAN with a share of 1/ε∞ = 0.417 of unscreened exact exchange; the middle-range hybrid HISS; or plain r²SCAN, whose gap is too narrow. The cell has 144 sites, on r²SCAN's lattice, with one mean-value k-point and smooth cutoffs centred on 510 eV (HSE06 and HISS) and 540 eV (DD-r²SCAN and r²SCAN). Each charge's start came from a search of many sites, shapes and spins in r²SCAN and HSE06, on an earlier build. HSE06 relaxed those starts. To find two states that a downhill path joins, one charge's structure is then given the other charge and relaxed. Each method relaxed both states at those spins, and followed each along the line through the minima, with closed shells kept unpolarised. Lower electronic states were searched for at both minima's structures, and not at the other points. The points take a looser SCF tolerance than the default, which moved a test's energy by under 0.2 meV. Where the carrier leaves its orbital on the defect, the difference of the two curves is extended as a straight line. Levels have Kumagai and Oba's correction (Phys. Rev. B 89, 195205), and count from that method's own band edges. The ions beyond the cell are added, as a second vibration that a point charge displaces, to the relaxation energies, Huang–Rhys factors, light, barriers and cross-sections. Cross-sections follow Alkauskas, Yan and Van de Walle (Phys. Rev. B 90, 075202), on each method's anharmonic curves. All take HSE06's electron–phonon coupling with the bands within 26 meV of the edge, uncorrected for the cell's charge, and a point charge's Sommerfeld factor at HSE06's harmonic mean mass. That analysis is by our own code. There is no spin–orbit coupling, dispersion term, vibrational entropy or narrowing of the gap by vibrations.", "lab_check": {"result": "This kind missed most of the marks that were set before it was compared with measurements. Only its levels passed. The figures are HSE06's, mostly for Si, Ge and GaN, and no gate oxide or silicon nitride was checked.", "levels": "Passed in HSE06 and DD-r²SCAN, and missed in the other two. 55 of 57 were found, and missed by 0.13 eV on average (10% of the gap), and by up to 0.67. DD-r²SCAN's missed by 0.13, HISS's by 0.18 and r²SCAN's by 0.28. Differences within a host missed by 0.14 eV, which is 90% of their mean size, though those over 0.2 eV had the right sign in 93% of pairs. The only three in oxides (Ga₂O₃ and ZnO) were all about 0.4 eV too shallow (34 to 71% of their depth). HSE06's gaps of GaN and AlN are 8% too narrow, and the other hybrids' 5 to 16% too wide. Oxides' gaps may be further off.", "relaxation_energies": "Missed. 20 were too large by 0.17 eV on average (53% of the measured mean), as an offset and not a factor, and the other hybrids' were larger still. In GaN about 0.07 eV of that comes from how the measured ones are defined. Changes within a host were good to 28%, and those over 0.1 eV had the right sign in 96% of pairs. Ten phonon energies were 37% too low, largely as they leave out the ions beyond the cell.", "light": "Missed. All 16 energies were too low, by 0.45 eV on average (17%; DD-r²SCAN's missed by 12% and HISS's by 11%) and by up to 1.3 in ZnO, though changes over 0.2 eV within a host all had the right sign. Ten widths in GaN were within 11% on average, but their order was unreliable.", "cross_sections": "Missed badly. 30 of 44 got a value. The 16 that release under three times their relaxation energy were off by a median factor of 10, and by up to 10⁵. The other 14 were off by a median factor of about 6,000, and by up to 10¹⁰ or more, nearly all too low, as were all 7 at attractive centres.", "barriers": "Missed. The cross-sections' own had a value for only 11, which missed by 0.02 eV on average, or as much as their size. Of the 16 classical barriers on the curves, 8 were under 0.1 eV, and the rest were 0.12 to 2.3 eV. So a high barrier or a small cross-section here doesn't show that the real capture is slow."}, "known_error": "A random sample, of 69 levels of 25 defects, was repeated in HSE06 in a cell about twice as large, at one k-point. In gaps over 2 eV the levels moved by 0.3% of the gap on average, the relaxation energies by 1.5% of their mean and the barriers by 5% of theirs. In narrower gaps those were 1.3%, 7% and 27%, the last mostly in a few cases. Cross-sections typically moved under twofold, but at worst by over 10⁵ (in Ge). By the later, fuller set of those repeats, about one in nine distances between the minima, and one in seven Huang–Rhys factors, moved by 10% or more. Searching 26 crossings in all coordinates changed their barriers by about 20% of their mean, and lowered 5 by over 0.1 eV. In a small cell, VASP's HSE06 repeated 172 sums of the two relaxation energies to 0.3% of their mean in the wider gaps, and to 0.5% in the narrower. In one more it ended in another electronic state, and was 55% higher. A barrier that rests on an extended curve is rough. Searching 61 defects again, with three times the random moves, found a lower state at 7 of their 183 stable charges (4%).", "definitions": "Q is the mass-weighted distance along the straight line from the higher charge's minimum (x = 0) to the lower's (x = 1). A charge's relaxation energy is its energy at the other's structure above its own minimum. Its phonon energy is from the cell's curvature along Q about that minimum, and its Huang–Rhys factor counts the phonons in its relaxation. A barrier on the curves is the least classical energy at which the two states meet, with the carrier at its band's edge. Tunnelling or a crossing off the line can make a real activation energy far lower, and a repulsive centre's field adds to it. Marcus's is (released − λ)²/4λ, for the mean relaxation energy λ, where the two are within twofold. A capture is inverted if it releases more than the final charge's relaxation energy. Light's energies are vertical ones, between the level and that band's edge. They're given where they lie in the gap and both charges keep the carrier on the defect, and don't show that it glows. A width is at half height, for a Gaussian. It takes one vibration along the line for all those in the cell, and so is narrower than they would give wherever soft and stiff ones both take part. A cross-section is for direct capture by many phonons alone, into one final structure, and is the coefficient over √(3kT/m), with the density-of-states mass. It leaves out capture through excited or hydrogen-like states, other vibrations, Auger capture and light, so a real one can be far larger. The carrier is taken to be in its band, though many oxides trap holes by themselves. A host's atom between the sites, with an empty site beside it, has sometimes just swung aside by about 1 Å, with its bonds whole. A small v is a vacancy.", "notes_with_values_in_HSE06_unless_they_name_another_method": ["Some of these results are doubtful; see the notes after them."], "band_gap_eV": {"HSE06": 7.82, "DD-r²SCAN": 10.58, "HISS": 8.97, "r²SCAN": 6.61}, "level_above_valence_band_eV": {"HSE06": 0.08, "DD-r²SCAN": 1.46, "HISS": 0.66, "r²SCAN": -0.92}, "distance_between_the_minima_u½Å": {"HSE06": 8.9, "DD-r²SCAN": 9.56, "HISS": 9.28, "r²SCAN": 8.61}, "longest_move_of_an_atom_Å": {"HSE06": 0.75, "DD-r²SCAN": 0.77, "HISS": 0.77, "r²SCAN": 0.74}, "part_of_each_relaxation_energy_from_ions_beyond_the_cell_eV": 0.33, "states": [{"charge": 2, "net_spin_μB": 0, "structure_in_HSE06": "One S lies between the sites, with 1 O at 1.74 Å and 2 Si at 2.28 to 2.35 Å. A 2-fold site of O is empty, 1.10 Å from the S.", "relaxation_is_a_rough_one_from_an_extended_curve_in": "HSE06", "relaxation_energy_eV": {"HSE06": 1.86, "DD-r²SCAN": 2.66, "HISS": 2.47, "r²SCAN": 0.79}, "phonon_energy_meV": {"HSE06": 39, "DD-r²SCAN": 40, "HISS": 41, "r²SCAN": 34}, "Huang_Rhys_factor": {"HSE06": 42.0, "DD-r²SCAN": 60.0, "HISS": 55.0, "r²SCAN": 16.0}}, {"charge": 1, "net_spin_μB": 1, "structure_in_HSE06": "One S lies 0.63 Å from a 2-fold site of O, with 2 Si at 2.17 to 2.19 Å.", "relaxation_energy_eV": {"HSE06": 3.65, "DD-r²SCAN": 4.07, "HISS": 3.99, "r²SCAN": 3.47}, "phonon_energy_meV": {"HSE06": 17, "DD-r²SCAN": 17, "HISS": 17, "r²SCAN": 17}, "Huang_Rhys_factor": {"HSE06": 200.0, "DD-r²SCAN": 220.0, "HISS": 210.0, "r²SCAN": 190.0}}], "electron_capture": {"reaction": "S_O(+2) + e⁻ → S_O(+1)", "centre": "attractive", "energy_released_eV": {"HSE06": 7.74, "DD-r²SCAN": 9.12, "HISS": 8.32, "r²SCAN": 7.53}, "barrier_rests_on_an_extended_curve_in": "HSE06, DD-r²SCAN, HISS and r²SCAN", "barrier_on_the_curves_eV": {"HSE06": "over 2.5", "DD-r²SCAN": "over 2.5", "HISS": "over 2.5", "r²SCAN": "over 2.5"}, "Marcus's_barrier_eV": {"HSE06": 2.26, "DD-r²SCAN": 2.45, "HISS": 2.0}, "emitted_light_eV": {"HSE06": 4.09, "DD-r²SCAN": 5.04, "HISS": 4.33, "r²SCAN": 4.06}, "its_width_at_0_K_eV": {"HSE06": 0.77, "DD-r²SCAN": 0.79, "HISS": 0.79, "r²SCAN": 0.78}, "doubts_on_the_cross_section": "An attractive centre often captures much faster through its hydrogen-like states.", "direct_multiphonon_cross_section_at_300_K_cm²": {"HSE06": "under 1e-24", "DD-r²SCAN": "under 1e-24", "HISS": "under 1e-24", "r²SCAN": "under 1e-24"}, "in_HSE06": {"coupling_eV_per_u½Å": 0.11, "coupling_taken_at": "S_O(+2)", "Sommerfeld_factor_at_300_K": 51.0}}, "hole_capture": {"reaction": "S_O(+1) + h⁺ → S_O(+2)", "centre": "repulsive", "energy_released_eV": {"HSE06": 0.08, "DD-r²SCAN": 1.46, "HISS": 0.66, "r²SCAN": -0.92}, "Marcus's_barrier_eV": {"HSE06": 0.65, "DD-r²SCAN": 0.27, "HISS": 0.51}, "absorbed_light_that_frees_the_carrier_eV": {"HSE06": 3.73, "DD-r²SCAN": 5.54, "HISS": 4.65, "r²SCAN": 2.55}, "no_cross_section": "No usable electron–phonon coupling was obtained."}, "agreement_between_methods": {"the_level_lies": {"in the gap's lower half": "HSE06, DD-r²SCAN and HISS", "outside the gap": "r²SCAN"}, "the_lower_barrier_on_the_curves_is": {"the hole's": "HSE06, DD-r²SCAN, HISS and r²SCAN"}, "the_electron's_capture_is": {"inverted": "HSE06, DD-r²SCAN, HISS and r²SCAN"}, "the_hole's_capture_is": {"not inverted": "HSE06, DD-r²SCAN, HISS and r²SCAN"}, "range_of_λ_among_the_hybrids_as_percent_of_its_mean": 20}, "atoms_in_HSE06": {"orbital_that_takes_the_carrier": "By Löwdin's projections at x = 0.43 and one k-point, which can make like atoms differ, it has 59% on S1 (mostly p) and 20% on O1 (mostly p), and 1% on the half of the atoms that is furthest from the defect.", "bonds_and_near_distances_that_change_most_Å_from_+2_to_+1": ["O1–S1 1.742 → 2.931", "Si3–O1 1.866 → 1.621", "Si4–O1 1.812 → 1.615", "Si1–S1 2.354 → 2.187", "Si2–S1 2.283 → 2.175", "Si3–O2 1.573 → 1.615"], "columns": "atom | place at x = 0, in Å from the defect's middle | move to x = 1, in Å | moments at x = 0 and 1, in μB | Bader charges likewise", "nearest_atoms": ["S1 | 0.02 -0.54 0.10 | 0.08 0.48 -0.08 | 0.00 0.77 | -0.17 -0.75", "O1 | -0.17 -2.22 -0.32 | 0.09 -0.72 -0.21 | 0.00 0.02 | -1.40 -1.67", "Si1 | 1.08 0.86 -1.46 | 0.10 0.26 0.01 | 0.00 0.03 | 3.24 3.26", "Si2 | -1.87 0.67 0.54 | 0.07 0.15 0.08 | 0.00 0.03 | 3.26 3.26", "Si3 | 0.99 -3.35 0.61 | -0.01 -0.16 -0.05 | 0.00 0.00 | 3.32 3.35", "Si4 | -1.59 -2.95 -1.18 | 0.06 -0.25 -0.02 | 0.00 0.00 | 3.33 3.35", "O3 | -1.06 -4.11 -2.10 | -0.36 -0.20 -0.24 | 0.00 0.00 | -1.67 -1.67"]}, "curves_in_HSE06": {"columns": "x | Q in u½Å | the cell's energy in eV above its own minimum, of S_O(+2) | of S_O(+1). Brackets mark a point that the curve leaves out, as one charge's electrons are changing their state there or before it, and a dash one that wasn't obtained.", "points": ["-0.32 | -2.88 | 2.675 | (8.405)", "-0.26 | -2.31 | 1.457 | 6.934", "-0.19 | -1.66 | 0.627 | 5.644", "-0.14 | -1.22 | 0.305 | 4.930", "0.00 | 0.00 | 0.000 | 3.316", "0.14 | 1.27 | 0.177 | 2.135", "0.29 | 2.54 | 0.527 | 1.342", "0.43 | 3.82 | 0.878 | 0.817", "0.57 | 5.09 | 1.142 | 0.459", "0.71 | 6.36 | 1.301 | 0.211", "0.86 | 7.63 | 1.394 | 0.055", "1.00 | 8.90 | (1.479) | 0.000", "1.23 | 10.96 | (1.718) | 0.157", "1.45 | 12.89 | (2.179) | 0.617", "1.66 | 14.81 | (2.959) | 1.419", "1.88 | 16.74 | (4.132) | 2.624"]}, "host_crystal": {"primitive_cell_Å": ["4.9192 0.0000 0.0000", "-2.4596 4.2602 0.0000", "0.0000 0.0000 5.4160"], "supercell_matrix": [[-2, 1, 0], [-2, -3, 0], [2, 1, 2]], "nearest_image_Å": 13, "means_over_directions_in_r²SCAN": {"optical_permittivity": 2.4, "static_permittivity": 4.5, "mean_longitudinal_optical_phonon_meV": 124}, "masses_of_one_band_and_valley_in_HSE06": {"electron": {"density_of_states": 0.49, "harmonic_mean": 0.49}, "hole": {"density_of_states": 4.2, "harmonic_mean": 3.0}}}, "notes_on_the_results": {"notes_with_values_in_HSE06_unless_they_name_another_method": ["In S_O(+2), S has left its site.", "The search for starts, in HSE06 or r²SCAN, met a state well under its own lowest S_O(+2), at this charge or another, in which the host had rearranged further or another defect had formed. That state wasn't taken as a start.", "At the other charge's structure S_O(+2) has a lower electronic state than the one whose values are given: by 0.50 eV in DD-r²SCAN (net spin 2 μB), 0.50 eV in HISS (net spin 2 μB) and 0.33 eV in r²SCAN (net spin 2 μB).", "In HSE06, DD-r²SCAN, HISS and r²SCAN an atom moves by over 0.6 Å, so one straight vibration describes the change only roughly.", "In r²SCAN the level lies outside the gap, so one of the two charges would give up its carrier to a band.", "In r²SCAN the relaxation energy of S_O(+2) is from a calculated point that the curves leave out, where the carrier has partly spread. The extended curve passes above it, at 1.27 eV, since the spreading lowers that point and the extension can overshoot.", "A level that involves a strongly relaxed state can depend on the cell. "]}, "run_times": ["HSE06 relaxation and search for lower electronic states in our DFT code, 3 runs (144 atoms): 21 to 30 s each on one H200.", "HSE06 in our DFT code: both charges' relaxations, the points of both curves, and the searches for lower electronic states (144 atoms): 159 s on one H200.", "HSE06 relaxation of the perfect supercell, and band edges in the primitive cell, in our DFT code (144 atoms): 15 s on one H200.", "HSE06 electron–phonon couplings with the band edges in our DFT code (144 atoms): 81 s on one H200.", "DD-r²SCAN in our DFT code: both charges' relaxations, the points of both curves, and the searches for lower electronic states (144 atoms): 360 s on one H200.", "DD-r²SCAN relaxation of the perfect supercell, and band edges in the primitive cell, in our DFT code (144 atoms): 14 s on one H200.", "HISS in our DFT code: both charges' relaxations, the points of both curves, and the searches for lower electronic states (144 atoms): 222 s on one H200.", "HISS relaxation of the perfect supercell, and band edges in the primitive cell, in our DFT code (144 atoms): 24 s on one H200.", "r²SCAN in our DFT code: both charges' relaxations, the points of both curves, and the searches for lower electronic states (144 atoms): 364 s on 32 vCPUs (AMD EPYC).", "r²SCAN relaxation of the perfect supercell, and band edges in the primitive cell, in our DFT code (144 atoms): 10 s on 32 vCPUs (AMD EPYC)."]}